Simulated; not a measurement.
{"formula": "Ti4VAu3", "space_group": "P4/mmm", "property": "relaxed structure and formation energy", "method": {"name": "r²SCAN", "program": "our DFT code", "known_error": "On magnetic metals in our tests, it missed measured formation enthalpies by 0.08 eV per atom and volumes by 2% on average. Its competing phases and elements may have used any of our builds. Put on one zero, their energies agreed within 0.13 meV per atom in nine of ten, but about one magnetic run in fifty ended in another state."}, "notes": ["A learned potential took the relaxation's first steps, and DFT finished it. No distortion of lower symmetry was looked for, except any that an order of spins or orbitals brings, so the crystal may be unstable against one.", "The values with spin–orbit coupling rest on a further run, with no atom moved and the spins started along c. All the others leave it out. In our tests on six compounds, our DFT code and VASP differed by 0.01 eV per atom on average in the coupling's effect on the formation energy.", "The hull is built from a list of measured and predicted phases of these elements, in the same method. Most of those were relaxed by a learned potential and then loosely by DFT, which in a few left the potential's cell as it was.", "In our tests the cohesive energies of 22 transition metals missed by 0.4 eV per atom on average, and a compound carries its elements' errors in proportion.", "The states at the Fermi level are averaged over about 0.1 eV.", "A label such as Ti1 counts that element's sites, in the structure's order.", "The formation energy is relative to ω-Ti (lower in r²SCAN than its usual form), bcc V and fcc Au.", "Our list of phases has no other structure of this formula, so none was compared.", "r²SCAN can give a metal moments that are too large, or that the real one lacks, and can choose the wrong order."], "caution": "Some of these results are doubtful; see the notes after them.", "values": {"formation_energy_eV_per_atom": -0.339, "energy_above_hull_meV_per_atom": 59, "cohesive_energy_eV_per_atom": 4.55, "band_gap_eV": 0.0, "states_at_fermi_level_per_eV_per_atom": 0.93, "unenhanced_sommerfeld_coefficient_mJ_per_K2_per_mol_of_atoms": 2.18, "density_g_per_cm3": 10.45, "volume_Å3_per_atom": 16.56, "magnetic_order": "ferrimagnetic", "kind_of_order_is_decided_in_this_method": false, "net_moment_μB_per_formula_unit": 0.94, "formation_energy_with_spin_orbit_eV_per_atom": -0.367, "band_gap_with_spin_orbit_eV": 0.0, "states_at_fermi_level_with_spin_orbit_per_eV_per_atom": 0.9, "dimensions_of_bonding": 3, "is_polar": false, "nearest_neighbours_Å": {"Ti–V": 2.66, "Ti–Au": 2.8}, "neighbours": {"Ti1": "4 V at 2.66 Å, 4 Au at 2.80 Å and 5 Ti (4 at 3.04 and 1 at 3.13 Å)", "Ti2": "8 Au (4 at 2.85 and 4 at 2.89 Å) and 4 Ti at 3.04 Å [cuboctahedron]", "V": "8 Ti at 2.66 Å and 4 V at 3.04 Å", "Au1": "8 Ti at 2.85 Å and 4 Au at 3.04 Å [cuboctahedron]", "Au2": "8 Ti (4 at 2.80 and 4 at 2.89 Å) and 4 Au at 3.04 Å"}, "shortest_distances_of_other_pairs_Å": {"V–Au": 3.35}, "lowest_mixture_of_other_formulas": [{"formula": "TiAu", "space_group": "Pmma", "share_of_atoms": 0.583, "formation_energy_eV_per_atom": -0.478, "structure_is_from": "the Materials Project"}, {"formula": "Ti5VAu2", "space_group": "P-4m2", "share_of_atoms": 0.333, "formation_energy_eV_per_atom": -0.359, "structure_is_from": "OQMD"}, {"formula": "V", "share_of_atoms": 0.083}], "energy_above_that_mixture_meV_per_atom": 59}, "structure": {"cell": {"a": 3.039, "c": 14.34}, "sites": [["Ti", "2g", 0, 0, 0.1091], ["Ti", "2g", 0, 0, 0.369], ["V", "1c", 0.5, 0.5, 0], ["Au", "1d", 0.5, 0.5, 0.5], ["Au", "2h", 0.5, 0.5, 0.2339]], "relaxed_in": "r²SCAN", "before_relaxation": {"source": "a calculated one from the Alexandria database", "space_group": "P4/mmm", "cell": {"a": 3.016, "c": 14.696}, "sites": [["Ti", "2g", 0, 0, 0.1072], ["Ti", "2g", 0, 0, 0.369], ["V", "1c", 0.5, 0.5, 0], ["Au", "1d", 0.5, 0.5, 0.5], ["Au", "2h", 0.5, 0.5, 0.2359]]}}, "notes_on_the_results": {"notes": ["The magnetic order is undecided, since the lowest states are too close to rank with confidence."]}, "run_times": {"relaxation_and_ground_state": ["The learned potential PET-OMat, first guess at the structure, which DFT may not use (8 atoms): 7 s on 4 vCPUs (AMD EPYC).", "Our DFT code, r²SCAN single point, 10 runs: from 8 s (8 atoms, 256 k-points, light settings) to 60 s (8 atoms, 676 k-points, spin-polarised) on 4 vCPUs (AMD EPYC), summing to 4.7 min.", "Our DFT code, r²SCAN single point, 4 runs (16 atoms, spin-polarised): from 13 s (128 k-points, light settings) to 35 s (338 k-points) on 16 vCPUs (AMD EPYC), summing to 81 s.", "Our DFT code, r²SCAN relaxation, 4 runs (spin-polarised): from 16 s (8 atoms, 288 k-points, 6 steps) to 45 s (16 atoms, 338 k-points, 5 steps) on 16 vCPUs (AMD EPYC), summing to 2.0 min.", "Our DFT code, r²SCAN single point with band energies (8 atoms, 676 k-points, bands at 175 k-points, spin-polarised): 34 s on 16 vCPUs (AMD EPYC).", "Our DFT code, r²SCAN single point with density of states (8 atoms, 162 k-points, 1,296-point k-mesh for the density of states, spin-polarised): 17 s on 16 vCPUs (AMD EPYC).", "Our DFT code, r²SCAN+SOC single point with density of states (8 atoms, 162 k-points, 1,296-point k-mesh for the density of states): 33 s on 16 vCPUs (AMD EPYC).", "Together these used 95 vCPU-minutes."]}}